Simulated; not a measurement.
{"formula": "Ta6RuRh", "space_group": "I4/mmm", "property": "Mössbauer parameters", "of": {"nucleus": "99Ru"}, "method": {"name": "r²SCAN", "program": "dft", "known_error": "In our tests its isomer shifts missed 11 measured ones by 0.06 mm/s on average, of a range of 1.9."}, "notes": ["The parameters are for atoms at rest. Velocities are for the γ ray of 89.4 keV. The coupling is eQVzz, for the excited level's tabulated quadrupole moment Q of +231 mb (Stone, IAEA, INDC(NDS)-0833, 2021).", "The isomer shift is against Ru metal, from the density at the nucleus by a straight line that is fitted to the measured shifts of 11 sites. Four of those are complex ions, which we calculated in salts of our own choice. We haven't compared this nucleus's calculated couplings with measured ones.", "Spin–orbit coupling is left out, which can move the gradients at and beside Ta. In our tests it moved some heavy elements' by next to nothing, and Bi's in Bi₂Se₃ by over half."], "values": {"sites": {"Ru": {"isomer_shift_mm_per_s": 0.04, "quadrupole_coupling_mm_per_s": -0.98, "Vzz_1e21_V_per_m2": -12.6, "asymmetry": 0, "Vzz_axis": "along c"}}}, "structure": {"cell": {"a": 4.554, "c": 12.989}, "sites": [["Ta", "4e", 0, 0, 0.2498], ["Ta", "8g", 0, 0.5, 0.1222], ["Ru", "2a", 0, 0, 0], ["Rh", "2b", 0, 0, 0.5]], "relaxed_in": "r²SCAN", "starting_structure": "a calculated one from the Alexandria database"}, "ground_state": {"method": "r²SCAN", "program": "dft", "energy_above_hull_meV_per_atom": 43, "magnetic_order": "none"}, "notes_on_the_results": {"notes": ["By Löwdin's projections, Ru's d orbitals hold 7.36 electrons, and dxy + dx²−y² − (dxz + dyz)/2 − dz² is −0.01, with z along the axis of Vzz. These counts move charge from anions to cations, so they compare only between sites with like neighbours, and to about 0.03 electron. A positive imbalance makes Vzz more positive, but uneven p orbitals, which aren't counted, often outweigh it."]}, "run_times": {"this_property": ["r²SCAN single point with electric field gradients (8 atoms, 3,087 k-points): 11 s on 16 vCPUs (AMD EPYC).", "r²SCAN single point with electric field gradients (8 atoms, 1,600 k-points): 25 s on 4 vCPUs (AMD EPYC).", "r²SCAN single point (8 atoms, 800 k-points): 21 s on 4 vCPUs (AMD EPYC).", "Together these used 6.0 vCPU-minutes."]}}